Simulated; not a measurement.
{"material": "amorphous SiO₂/largely crystalline HfO₂ with an oxide layer of 50% B and 50% Sc", "family": "dipole layers between amorphous silica and largely crystalline hafnia", "design": {"dopant": "B", "codopant": "Sc", "share": 50}, "added_cations_1e14_per_cm2": {"B": 3.63, "Sc": 3.63}, "method": "Learned potentials made this structure. NEP89 quenched the two films, and PET-MAD relaxed them, and then, with every mass set to 25 u, melted the middle of the stack at 5000 K, held it at 3200 K for 4.5 ps, cooled it to 1400 K in 9 ps and then to 100 K, and relaxed it. r²SCAN at 500 eV (PAW, Γ point, dipole correction) then relaxed it for up to 12 steps, towards 0.12 eV/Å. Atoms tagged 0 stayed where the potentials put them, and those tagged 2 moved as one body. The undoped stacks' and crystalline oxides' values were calculated beforehand in the DFT code, with the same PAW files. A threshold shift is the vacuum step of a blank, which is the same stack with a layer of HfO₂, less this stack's.", "check_against_measurements": "This method missed its check: for six elements, differences between mean shifts were 0.32 V off, where 0.25 was allowed and predicting no change gives 0.44. That supports a large change's direction, and not its size. The other quantities are unchecked. No measured shift was compared for B. Measured with Sc alone, in other stacks: −0.05 V for a whole film of its oxide, with fixed charge taken out (Adachi et al., ECS Transactions 11(4), 157, 2007).", "limits": "There is no silicon channel, gate metal or fixed charge, and the layer was put at the interface by hand. The potentials have no explicit long-range electrostatics. PET-MAD's energies favour large dipoles more than r²SCAN's do, so it probably exaggerates differences between layers. The slab's free faces can set its gap. The melt's height is fixed by an assumed volume for each oxide, which the added thickness mostly repeats.", "note": "This is one small glass. Its step scatters from glass to glass by 0.6 to 1.2 V, depending on the layer, so only the mean of many is a prediction. A state's shares are as the DFT code divides it among the atoms, and another division would give other shares.", "zero_of_the_shifts": "The blank only adds HfO₂ to HfO₂, which should shift nothing, yet its vacuum step lies 0.26 ± 0.05 V from that of the stack with no layer, for an unknown cause. So the zero of these shifts is unsure by about that much, and those from the blank were mostly more negative than the measured ones. This layer's mean shift is negative from the blank and positive from the stack with no layer, so the calculation doesn't show which way it moves a threshold.", "threshold_shift_of_all_cells_V": {"mean": -0.208, "standard_error": 0.075, "cells": 126, "mean_from_the_stack_with_no_layer": 0.061}, "r2SCAN": {"vacuum_step_hafnia_less_silica_eV": -0.917, "slab_gap_eV": 4.039, "highest_filled_state_shares": {"O": 0.95, "Si": 0.0, "Hf": 0.05, "Sc": 0.0, "B": 0.0}, "lowest_empty_state_shares": {"O": 0.45, "Si": 0.01, "Hf": 0.52, "Sc": 0.02, "B": 0.0}, "threshold_shift_V": -0.632, "largest_force_left_eV_per_angstrom": 0.127, "dopants": {"B": {"effective_coordination_number": 3.22, "oxygen_bond_angstrom": 1.395, "share_of_its_oxygens_on_Si": 0.31, "share_of_its_oxygens_on_Hf": 0.54}, "Sc": {"effective_coordination_number": 4.32, "oxygen_bond_angstrom": 2.045, "share_of_its_oxygens_on_Si": 0.33, "share_of_its_oxygens_on_Hf": 0.67}}, "Si_O_Si_bridges": 42, "oxygens_on_one_Si": 12, "O_O_bonds": 0}, "structure_from_the_learned_potentials": {"cell_angstrom": [10.5, 10.5, 29.0], "elements": "O O Si O O O O O O O Si O O O Si Si O O Si Si O O Si Si O O Si O Si Si O Si Si Si Si Si O Si Si O Si O Si O O O O O Si O O O O O O Si O O O O O O O Si O O Si O O O O O Hf O O Hf O O O O O Hf Hf Hf O Hf O O O O Hf O O O Hf O O Hf Hf O O O O O O O Hf O O O Hf Hf Hf O O O O O O O O Hf O O O Hf Hf Hf O Hf O Hf O O Hf O O O O Hf Hf Hf O O O O Sc B O B O O Sc O Sc B O O Sc O O O O B", "tags": "01011101001011010000100101111100011100000000010100001111011111011111100021121221221111222221221111221121121221112112212122112112122221121122122111111111111111111111", "positions_angstrom": [[8.918, 8.432, 8.512], [2.101, 8.779, 11.89], [9.775, 1.052, 7.279], [8.143, 10.227, 10.238], [9.872, 8.318, 10.995], [6.208, 0.525, 11.579], [4.837, 8.443, 8.11], [6.49, 3.951, 14.984], [6.283, 1.078, 8.726], [0.777, 1.049, 6.691], [6.332, 7.972, 11.938], [5.702, 6.305, 5.682], [1.07, 9.76, 9.765], [4.834, 6.491, 10.132], [7.134, 6.383, 6.554], [1.001, 8.429, 10.718], [3.78, 4.45, 5.427], [2.109, 9.531, 5.566], [1.842, 8.138, 6.408], [5.511, 2.351, 8.081], [7.297, 8.62, 13.047], [2.535, 3.349, 7.381], [4.111, 5.93, 6.078], [7.922, 3.853, 10.497], [6.579, 3.515, 7.858], [1.214, 2.486, 16.571], [0.689, 0.833, 9.919], [2.319, 5.43, 12.205], [0.955, 4.105, 16.324], [8.572, 8.678, 10.059], [4.159, 5.885, 7.702], [8.142, 3.76, 7.58], [2.794, 3.078, 8.95], [10.422, 1.645, 12.928], [1.686, 5.491, 10.734], [10.055, 4.622, 12.377], [8.94, 2.442, 6.979], [2.239, 0.499, 6.264], [9.228, 8.556, 6.922], [8.087, 7.658, 6.152], [5.133, 6.892, 8.545], [8.111, 5.044, 6.555], [3.501, 2.99, 6.116], [4.367, 2.756, 9.149], [4.866, 2.257, 6.606], [0.31, 1.062, 11.472], [2.849, 6.98, 5.759], [6.561, 4.672, 10.35], [3.508, 9.333, 8.44], [3.264, 0.193, 7.546], [6.653, 6.576, 8.097], [2.259, 8.384, 7.977], [7.21, 7.896, 10.565], [0.157, 4.99, 10.926], [2.435, 4.459, 9.728], [3.539, 9.515, 11.595], [0.204, 7.961, 6.464], [1.537, 7.009, 10.138], [7.722, 2.27, 10.576], [6.118, 6.382, 12.438], [4.846, 8.616, 12.009], [8.855, 1.289, 13.208], [8.663, 4.085, 9.091], [7.008, 0.89, 10.205], [3.681, 9.743, 9.989], [8.515, 4.309, 11.938], [5.428, 5.379, 11.199], [1.868, 1.866, 9.518], [0.248, 3.239, 12.92], [9.102, 10.183, 6.67], [2.8, 1.732, 5.334], [9.939, 0.973, 8.899], [10.286, 8.051, 23.24], [3.648, 7.168, 19.017], [0.083, 0.251, 17.691], [6.785, 2.804, 23.242], [6.748, 2.128, 18.778], [1.538, 4.097, 23.614], [3.286, 1.328, 21.852], [5.162, 4.982, 19.942], [10.284, 9.303, 21.656], [3.286, 2.802, 23.24], [6.413, 5.829, 14.566], [10.235, 9.515, 19.269], [10.153, 4.508, 15.49], [6.952, 2.949, 16.601], [8.536, 1.658, 23.666], [3.286, 6.579, 21.854], [6.787, 6.578, 21.854], [8.534, 9.347, 23.614], [8.536, 5.466, 22.141], [5.122, 9.082, 18.263], [10.287, 6.581, 21.85], [1.535, 1.656, 23.664], [3.33, 5.079, 19.184], [2.806, 7.684, 16.449], [2.342, 4.581, 15.508], [10.39, 4.496, 19.532], [3.286, 8.052, 23.241], [5.035, 1.656, 23.666], [9.407, 8.182, 17.889], [8.394, 10.325, 19.848], [10.285, 1.33, 21.854], [4.84, 0.183, 20.071], [6.408, 7.288, 15.993], [5.036, 6.906, 23.666], [8.515, 7.922, 16.11], [6.785, 9.302, 21.657], [10.285, 4.053, 21.66], [10.317, 6.962, 15.667], [6.536, 0.057, 19.028], [9.962, 0.752, 15.838], [6.787, 8.051, 23.241], [1.546, 5.454, 20.084], [8.617, 2.098, 16.138], [5.032, 4.097, 23.615], [8.532, 4.098, 23.616], [10.395, 2.669, 19.109], [6.786, 1.329, 21.854], [6.278, 0.205, 14.775], [8.538, 6.906, 23.666], [5.036, 0.216, 22.141], [0.906, 5.078, 17.674], [1.485, 0.195, 20.01], [3.285, 4.052, 21.656], [3.348, 9.285, 19.33], [6.838, 3.985, 19.555], [1.534, 0.216, 22.139], [2.845, 3.174, 18.779], [5.035, 5.466, 22.142], [5.035, 9.346, 23.614], [8.534, 0.217, 22.141], [6.785, 4.051, 21.658], [8.357, 6.126, 14.916], [1.586, 1.666, 18.597], [1.534, 9.347, 23.612], [4.301, 5.539, 14.796], [8.53, 5.073, 19.968], [3.286, 9.301, 21.657], [10.286, 2.802, 23.242], [7.316, 0.092, 13.17], [1.535, 5.467, 22.142], [1.534, 6.906, 23.666], [8.995, 9.618, 15.24], [3.493, 0.456, 12.34], [1.387, 8.404, 18.925], [3.362, 1.31, 16.055], [9.82, 5.802, 14.851], [5.406, 1.493, 16.5], [3.547, 5.192, 15.889], [4.001, 5.276, 17.165], [3.345, 2.226, 14.008], [3.241, 4.22, 13.376], [3.42, 10.497, 14.695], [4.58, 7.452, 17.187], [3.409, 0.876, 13.644], [10.204, 5.777, 13.472], [7.096, 4.555, 17.693], [1.134, 7.28, 17.242], [0.639, 1.011, 14.234], [7.01, 10.296, 17.029], [2.938, 0.326, 17.783], [4.689, 4.308, 12.088], [6.224, 0.399, 16.107]]}, "structure_after_r2SCAN": {"cell_angstrom": [10.5, 10.5, 29.0], "elements": "O O Si O O O O O O O Si O O O Si Si O O Si Si O O Si Si O O Si O Si Si O Si Si Si Si Si O Si Si O Si O Si O O O O O Si O O O O O O Si O O O O O O O Si O O Si O O O O O Hf O O Hf O O O O O Hf Hf Hf O Hf O O O O Hf O O O Hf O O Hf Hf O O O O O O O Hf O O O Hf Hf Hf O O O O O O O O Hf O O O Hf Hf Hf O Hf O Hf O O Hf O O O O Hf Hf Hf O O O O Sc B O B O O Sc O Sc B O O Sc O O O O B", "tags": "01011101001011010000100101111100011100000000010100001111011111011111100021121221221111222221221111221121121221112112212122112112122221121122122111111111111111111111", "positions_angstrom": [[8.918, 8.432, 8.512], [2.07, 8.74, 11.889], [9.775, 1.052, 7.279], [8.167, 10.268, 10.157], [9.838, 8.357, 11.008], [6.217, 0.452, 11.542], [4.837, 8.443, 8.11], [5.949, 3.986, 14.636], [6.283, 1.078, 8.726], [0.777, 1.049, 6.691], [6.278, 8.038, 11.983], [5.702, 6.305, 5.682], [1.06, 9.828, 9.843], [4.794, 6.557, 10.115], [7.134, 6.383, 6.554], [0.958, 8.45, 10.72], [3.78, 4.45, 5.427], [2.109, 9.531, 5.566], [1.842, 8.138, 6.408], [5.511, 2.351, 8.081], [7.128, 8.711, 13.177], [2.535, 3.349, 7.381], [4.111, 5.93, 6.078], [7.842, 3.883, 10.465], [6.579, 3.515, 7.858], [0.53, 2.779, 16.307], [0.656, 0.893, 9.956], [2.163, 5.553, 12.124], [0.486, 4.401, 16.056], [8.553, 8.712, 10.057], [4.159, 5.885, 7.702], [8.142, 3.76, 7.58], [2.794, 3.078, 8.95], [10.277, 1.832, 12.919], [1.57, 5.536, 10.641], [9.896, 4.801, 12.333], [8.94, 2.442, 6.979], [2.239, 0.499, 6.264], [9.228, 8.556, 6.922], [8.087, 7.658, 6.152], [5.133, 6.892, 8.545], [8.111, 5.044, 6.555], [3.501, 2.99, 6.116], [4.367, 2.756, 9.149], [4.866, 2.257, 6.606], [0.192, 1.212, 11.487], [2.849, 6.98, 5.759], [6.482, 4.706, 10.297], [3.508, 9.333, 8.44], [3.264, 0.193, 7.546], [6.653, 6.576, 8.097], [2.259, 8.384, 7.977], [7.195, 7.971, 10.637], [0.037, 5.065, 10.871], [2.359, 4.468, 9.697], [3.488, 9.491, 11.559], [0.204, 7.961, 6.464], [1.44, 7.053, 10.044], [7.653, 2.301, 10.583], [6.022, 6.43, 12.414], [4.776, 8.63, 12.049], [8.7, 1.508, 13.283], [8.663, 4.085, 9.091], [7.006, 0.889, 10.199], [3.673, 9.676, 9.971], [8.394, 4.38, 11.897], [5.372, 5.434, 11.166], [1.861, 1.888, 9.544], [0.099, 3.432, 12.952], [9.102, 10.183, 6.67], [2.8, 1.732, 5.334], [9.939, 0.973, 8.899], [9.365, 8.54, 22.833], [2.573, 7.515, 18.481], [-0.75, 0.662, 17.438], [5.865, 3.292, 22.836], [5.831, 2.59, 18.514], [0.618, 4.585, 23.208], [2.365, 1.816, 21.446], [4.274, 5.573, 19.557], [9.364, 9.791, 21.25], [2.365, 3.29, 22.834], [5.994, 5.896, 14.54], [9.328, 9.883, 18.934], [9.651, 4.828, 15.323], [6.161, 3.078, 16.379], [7.615, 2.146, 23.26], [2.365, 7.067, 21.448], [5.866, 7.066, 21.448], [7.614, 9.835, 23.208], [7.616, 5.954, 21.735], [4.4, 9.328, 18.145], [9.366, 7.069, 21.444], [0.614, 2.144, 23.258], [2.387, 5.398, 18.868], [2.413, 8.125, 15.958], [1.903, 4.683, 15.226], [9.494, 4.918, 19.148], [2.365, 8.541, 22.835], [4.115, 2.144, 23.259], [8.358, 8.591, 17.7], [7.554, 10.848, 19.523], [9.365, 1.818, 21.447], [3.899, 0.69, 19.668], [5.918, 7.533, 15.841], [4.116, 7.394, 23.26], [7.921, 8.207, 15.829], [5.864, 9.79, 21.251], [9.364, 4.542, 21.253], [9.797, 7.303, 15.536], [5.655, 0.444, 18.782], [9.32, 1.23, 15.62], [5.866, 8.539, 22.835], [0.595, 5.921, 19.709], [7.968, 2.517, 16.017], [4.111, 4.585, 23.208], [7.612, 4.586, 23.21], [9.699, 3.111, 18.759], [5.865, 1.817, 21.448], [5.655, 0.636, 14.447], [7.618, 7.394, 23.26], [4.115, 0.704, 21.735], [0.544, 5.39, 17.373], [0.644, 0.576, 19.664], [2.365, 4.541, 21.25], [2.482, 9.688, 18.948], [5.888, 4.502, 19.125], [0.614, 0.705, 21.732], [2.173, 3.463, 18.537], [4.115, 5.955, 21.736], [4.114, 9.835, 23.208], [7.614, 0.706, 21.735], [5.865, 4.54, 21.252], [7.909, 6.341, 14.698], [0.863, 2.029, 18.305], [0.613, 9.835, 23.206], [3.878, 5.71, 14.629], [7.619, 5.505, 19.523], [2.365, 9.789, 21.251], [9.365, 3.29, 22.836], [7.135, 0.216, 13.298], [0.614, 5.955, 21.736], [0.614, 7.394, 23.26], [8.284, 10.067, 15.094], [3.443, 0.526, 12.062], [0.532, 8.888, 18.447], [2.355, 1.403, 15.523], [9.372, 6.116, 14.684], [4.383, 1.898, 16.009], [3.042, 5.388, 15.653], [3.334, 5.608, 16.942], [2.878, 2.283, 13.595], [3.06, 4.28, 13.217], [3.025, 10.566, 14.347], [4.014, 7.749, 16.933], [3.156, 0.95, 13.318], [9.904, 6.052, 13.341], [6.163, 4.884, 17.191], [0.885, 7.614, 16.945], [0.431, 1.174, 14.271], [6.039, 10.954, 16.775], [2.093, 0.597, 17.414], [4.548, 4.382, 11.986], [5.267, 0.854, 15.729]]}, "run_times": ["melt and quench of 2 cells with the learned potential PET-MAD, 64 runs (164 atoms): 2,344 to 6,112 s each on 4 vCPUs (AMD EPYC, Intel Xeon).", "r²SCAN relaxation, 128 runs (164 atoms): 100 to 1,274 s each on 16 vCPUs (AMD EPYC, Intel Xeon).", "HSE06 single point, 4 runs (164 atoms): 484 to 896 s each on 16 vCPUs (AMD EPYC, Intel Xeon)."]}